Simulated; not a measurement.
{"formula": "Sr3CrV2O9", "space_group": "P-3m1", "property": "orbital make-up of the electronic states", "method": {"name": "r²SCAN+U (U = 1 eV on Cr and 1 eV on V), with Löwdin's projections of the states", "program": "our DFT code", "known_error": "In our tests on eleven compounds of Cr to Ni, VASP's U, which acts on other orbitals than our DFT code's, gave the d states 1 to 9 points more of the valence edge, in one made the lowest empty state another band's, and moved the d states' centre up by up to 0.4 eV and the anion's p down by up to 0.6 in the five where those were compared, while another choice of orbitals often changes a share by 10 to 60% of itself."}, "notes": ["Our DFT code projects the states on free atoms' orbitals, made orthogonal by Löwdin's method, and our own script averages over energy, so counts and shares are approximate.", "A shell's centre is the mean energy of the middle 80% of its filled states, over all its element's atoms, and its marks are the means around their 10% and 90% points. Its count includes its share of the bonds, so a formally empty shell has one too.", "What a shell has below the lowest energy that is counted, as in the 2s bands of N, O and F, is left out, so its count can be short.", "Energies are from the Fermi level, and states are counted down to −12 eV. A shell may have gaps between its marks, so its centre is a mean and needn't be a level. Weight in a distant band can pull a mark far out, and the centre too.", "The U lowers the filled states of the shell that it acts on and raises the empty ones, so these figures depend on its size.", "Densities of states are of both spins, and are converged to about 5%, except beside narrow peaks and in dips. Those at the Fermi level are averaged over about 0.1 eV, so beside a steep edge they take in its tail.", "The rest of the states lies in shells that aren't named, such as most elements' outer s, or in no orbital, as between the atoms. Most metals' empty p shells aren't projected on, so their neighbours' counts and shares take in part of that weight.", "The empty d shell of Sr is projected on for the shares, and not for the counts.", "The d shell of Sr is wide enough to take in part of the neighbours' states, so its weight at the Fermi level can be too high.", "The remaining notes are on the crystal's structure and ground state.", "r²SCAN+U can choose the wrong magnetic order, or give one to a crystal that really has none."], "caution": "The crystal's structure or ground state is in some doubt; see the notes after the results.", "structure": {"cell": {"a": 5.429, "c": 6.656}, "sites": [["Sr", "1a", 0, 0, 0], ["Sr", "2d", "1/3", "2/3", 0.3328], ["Cr", "1b", 0, 0, 0.5], ["V", "2d", "1/3", "2/3", 0.8287], ["O", "3e", 0.5, 0, 0], ["O", "6i", 0.1698, 0.8302, 0.6716]], "relaxed_in": "r²SCAN+U (U = 1 eV on Cr and 1 eV on V)", "starting_structure": "a calculated one from the Alexandria database"}, "values": {"filled_shells": {"Cr 3d": {"electrons_per_atom": 4.1, "centre_eV": -3.42, "lower_mark_eV": -6.0, "upper_mark_eV": -1.0}, "V 3d": {"electrons_per_atom": 2.9, "centre_eV": -4.89, "lower_mark_eV": -6.4, "upper_mark_eV": -0.8}, "O 2p": {"electrons_per_atom": 5.0, "centre_eV": -4.16, "lower_mark_eV": -6.2, "upper_mark_eV": -2.2}}, "states_at_the_fermi_level_per_eV_per_atom": 0.19, "mean_states_per_eV_per_atom_in_ranges_from_the_fermi_level": {"−1.5 to 0 eV": 0.15, "−0.3 to 0 eV": 0.15, "0 to 0.3 eV": 0.19, "0 to 1.5 eV": 0.36}, "shares_at_the_fermi_level_percent": {"V 3d": 73, "O 2p": 21, "Cr 3d": 3, "Sr 4d": 2, "the rest": 1}, "states_at_the_fermi_level_per_eV_per_atom_of_its_element": {"Sr 4d": 0.018, "Cr 3d": 0.08, "V 3d": 1.03, "O 2p": 0.064}}, "ground_state": {"method": "r²SCAN+U", "program": "our DFT code", "energy_above_hull_meV_per_atom": 40, "magnetic_order": "ferrimagnetic"}, "notes_on_the_results": {"notes": ["Within 1.5 eV of the Fermi level the density of states, per eV and atom and averaged over about 0.1 eV, is highest (0.76) at +0.85 eV. It stays above half of that from +0.58 to +1.03 eV. Unaveraged, it is under 0.002, as in a gap or a very light band, from about −0.88 to −0.63 eV.", "The remaining notes are on the crystal's structure and ground state.", "The electrons with a U may settle in several states, and this is the lowest that a search found in this cell.", "The crystal comes out as a metal with its U, which suits insulators: a U favours moments, and an order of charges or orbitals that would open a gap can be missed."]}, "run_times": {"this_property": ["Our DFT code, r²SCAN+U single point with density of states, 2 runs (15 atoms, 384 k-points, 1,960-point k-mesh for the density of states, spin-polarised): 2.1 to 2.5 min each on 16 vCPUs (AMD EPYC).", "Of these, the runs added for the analysis of the shells (methods run: r²SCAN+U) used 33 vCPU-minutes.", "Of these, the runs added for the analysis of the Fermi level (methods run: r²SCAN+U) used 40 vCPU-minutes.", "A calculation may also rest on runs that weren't added for it."]}}